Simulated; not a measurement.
{"formula": "Ti2ON", "space_group": "P4/mmm", "property": "plasma frequency and Fermi velocity", "method": {"name": "r²SCAN", "program": "The DFT code and BoltzTraP2 26.3.1", "known_error": "In our tests on 28 metals, its plasma frequencies missed the measured ones by 13% in the median and were mostly too high, most of all in the magnets Fe and FeSn, at 1.7 and 2.6 times the measured."}, "notes": ["BoltzTraP2 interpolated the bands from 3048 irreducible k-points. The sums over the Fermi surface are at 300 K, without spin–orbit coupling, averaged over magnetic domains. The plasma frequency is Drude's, unscreened. All electrons are taken to have one mean free path λ, which isn't calculated. Correlations that make electrons heavier are left out.", "These are the figures of the magnetic order that is given, and can change much with that order."], "caution": "The crystal's structure or ground state is in some doubt; see the notes after the results.", "values": {"plasma_frequency_eV": 6.53, "rms_fermi_velocity_1e5_m_per_s": 5.49, "resistivity_times_mean_free_path_1e-16_ohm_m2": 6.62, "lowest_plasma_frequency_eV": 6.37, "highest_plasma_frequency_eV": 6.61, "resistivity_times_mean_free_path_along_best_axis_1e-16_ohm_m2": 6.54, "resistivity_times_mean_free_path_along_worst_axis_1e-16_ohm_m2": 6.8}, "structure": {"cell": {"a": 3, "c": 4.247}, "sites": [["Ti", "1a", 0, 0, 0], ["Ti", "1d", 0.5, 0.5, 0.5], ["O", "1b", 0, 0, 0.5], ["N", "1c", 0.5, 0.5, 0]], "relaxed_in": "r²SCAN", "starting_structure": "an ordered model of a disordered alloy, made by putting other elements into a structure from the Materials Project or the Crystallography Open Database and relaxing it with the learned potential PET-OMat"}, "ground_state": {"method": "r²SCAN", "program": "dft", "energy_above_hull_meV_per_atom": 130, "magnetic_order": "antiferromagnetic", "kind_of_order_is_decided_in_this_method": false}, "notes_on_the_results": {"notes": ["The plasma frequency is 6.61 eV in the ab plane and 6.37 along c, with a root mean square of 6.53.", "The resistivity times λ is 6.54 × 10⁻¹⁶ Ω m² in the ab plane and 6.80 along c, with a harmonic mean of 6.62.", "The remaining notes are on the crystal's structure and ground state.", "The magnetic order is undecided, since the lowest states are too close to rank with confidence. Only some starts reach its moments, and DFT often gives such a metal moments that the real one lacks, so this one's may not be real."]}, "run_times": {"this_property": ["r²SCAN single point with band energies, 9 runs (8 atoms, 2,662 k-points, spin-polarised): from 13 s (bands at 168 k-points) to 27 s (bands at 1,110 k-points) on 16 vCPUs (AMD EPYC), summing to 3.0 min.", "BoltzTraP2, band interpolation and Boltzmann transport, 4 runs (8 atoms, 16 bands): from 13 s (432 irreducible k-points) to 80 s (3,048 irreducible k-points) on 4 vCPUs, summing to 2.2 min.", "Together these used 57 vCPU-minutes."]}}